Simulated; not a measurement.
{"formula": "TaSi", "space_group": "P2_13", "property": "orbital make-up of the electronic states", "method": {"name": "r²SCAN, with Löwdin's projections of the states", "program": "our DFT code", "known_error": "In our tests on 61 crystals, our DFT code and VASP agreed within 0.05 eV on a centre and 1 point on a share nine times in ten, but another choice of orbitals often changes a share by 10 to 60% of itself, and typically moves a centre by 0.1 eV, or by 0.3 for an early metal's d and 0.7 for a metal's p."}, "notes": ["Our DFT code projects the states on free atoms' orbitals, made orthogonal by Löwdin's method, and our own script averages over energy, so counts and shares are approximate.", "A shell's centre is the mean energy of the middle 80% of its filled states, over all its element's atoms, and its marks are the means around their 10% and 90% points. Its count includes its share of the bonds, so a formally empty shell has one too.", "Energies are from the Fermi level, and states are counted down to −17 eV. A shell may have gaps between its marks, so its centre is a mean and needn't be a level. Weight in a distant band can pull a mark far out, and the centre too.", "Densities of states are of both spins, and are converged to about 5%, except beside narrow peaks and in dips. Those at the Fermi level are averaged over about 0.1 eV, so beside a steep edge they take in its tail.", "The rest of the states lies in shells that aren't named, such as most elements' outer s, or in no orbital, as between the atoms. Most metals' empty p shells aren't projected on, so their neighbours' counts and shares take in part of that weight.", "These states are calculated without spin–orbit coupling, which would split Ta 5d."], "structure": {"cell": {"a": 5.016}, "sites": [["Ta", "4a", 0.1105, 0.1105, 0.1105], ["Si", "4a", 0.4032, 0.4032, 0.4032]], "relaxed_in": "r²SCAN", "starting_structure": "a calculated one from the Open Quantum Materials Database"}, "values": {"filled_shells": {"Ta 5d": {"electrons_per_atom": 4.2, "centre_eV": -2.58, "lower_mark_eV": -6.7, "upper_mark_eV": -0.7}, "Si 3p": {"electrons_per_atom": 2.8, "centre_eV": -3.46, "lower_mark_eV": -7.3, "upper_mark_eV": -1.0}}, "states_at_the_fermi_level_per_eV_per_atom": 0.3, "mean_states_per_eV_per_atom_in_ranges_from_the_fermi_level": {"−1.5 to 0 eV": 0.59, "−0.3 to 0 eV": 0.35, "0 to 0.3 eV": 0.26, "0 to 1.5 eV": 0.43}, "shares_at_the_fermi_level_percent": {"Ta 5d": 75, "Si 3p": 19, "the rest": 6}, "states_at_the_fermi_level_per_eV_per_atom_of_its_element": {"Ta 5d": 0.44, "Si 3p": 0.11}}, "ground_state": {"method": "r²SCAN", "program": "our DFT code", "energy_above_hull_meV_per_atom": 118, "magnetic_order": "none"}, "notes_on_the_results": {"notes": ["Within 1.5 eV of the Fermi level the density of states, per eV and atom and averaged over about 0.1 eV, is highest (1.24) at the lower end of that range. Within 1.5 eV of the Fermi level it is lowest (0.25) at +0.20 eV."]}, "run_times": {"this_property": ["Our DFT code, r²SCAN single point with density of states (8 atoms, 7×7×7 k-mesh, 13×13×13 k-mesh for the density of states): 35 s on 4 vCPUs (AMD EPYC)."]}}